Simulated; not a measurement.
{"formula": "YbAuAl", "space_group": "Pnma", "property": "Mössbauer parameters", "of": {"nucleus": "197Au"}, "method": {"name": "r²SCAN", "program": "dft", "known_error": "Those of linear gold(I) were 11 to 38% too small, and those of square-planar gold(III) up to 1.9 mm/s off, most of all where the measured one is near zero."}, "notes": ["Spin–orbit coupling is left out, which can move the gradients at and beside Yb and Au. In our tests it moved some heavy elements' by next to nothing, and Bi's in Bi₂Se₃ by over half.", "The line was fitted to shifts from −1.47 to +2.45 mm/s, so one outside that range may be further off.", "The remaining notes are on the crystal's structure and ground state.", "r²SCAN binds trivalent Yb too weakly, by about 0.6 eV for each Yb atom beyond its usual error, and divalent YbCl₂ by 0.4, in our tests against measurement. It also puts Yb's filled 4f levels too high, which narrows the gap of a compound of divalent Yb or closes it."], "caution": "The crystal's structure or ground state is in some doubt; see the notes after the results.", "values": {"sites": {"Au": {"isomer_shift_mm_per_s": null, "quadrupole_splitting_mm_per_s": 2.24, "Vzz_1e21_V_per_m2": 20.1, "asymmetry": 0.54, "Vzz_axis": "at 78° to its shortest bond (to Al)"}}}, "structure": {"cell": {"a": 7.176, "b": 4.475, "c": 7.706}, "sites": [["Yb", "4c", 0.0145, 0.25, 0.1871], ["Au", "4c", 0.2872, 0.25, 0.892], ["Al", "4c", 0.1598, 0.25, 0.5702]], "relaxed_in": "r²SCAN", "starting_structure": "a calculated one from the Materials Project"}, "ground_state": {"method": "r²SCAN", "program": "dft", "energy_above_hull_meV_per_atom": 0, "magnetic_order": "none"}, "notes_on_the_results": {"notes": ["The parameters are for atoms at rest. Velocities are for the γ ray of 77.3 keV. The splitting has the sign of eQVzz, for the ground level's tabulated quadrupole moment Q of +547 mb (Stone, IAEA, INDC(NDS)-0833, 2021).", "At Au the isomer shift comes out as +5.57 mm/s.", "By Löwdin's projections in the DFT code, Au's d orbitals hold 9.52 electrons, and dxy + dx²−y² − (dxz + dyz)/2 − dz² is −0.01, with z along the axis of Vzz. These counts move charge from anions to cations, so they compare only between sites with like neighbours, and to about 0.03 electron. A positive imbalance makes Vzz more positive, but uneven p orbitals, which aren't counted, often outweigh it.", "The isomer shift is against a source in Pt, from the density at the nucleus by a straight line that is fitted to the measured shifts of 12 sites. It misses those by nearly a fifth of their range, so the shift isn't given as a value.", "The remaining notes are on the crystal's structure and ground state.", "Learned potentials relaxed some other structures of this formula and put them higher, and DFT didn't calculate them, so one may still be lower.", "Spin–orbit coupling takes the ground state's density of states at the Fermi level from 0.76 to 1.66 per eV per atom. So large a change may come from a sharp peak, and is then unreliable."]}, "run_times": {"this_property": ["r²SCAN single point with electric field gradients (12 atoms, 720 k-points): 82 s on 4 vCPUs (Intel Xeon).", "r²SCAN single point with electric field gradients on a coarser k-mesh as a check (12 atoms, 360 k-points): 57 s on 4 vCPUs (Intel Xeon).", "r²SCAN single point (12 atoms, 360 k-points): 27 s on 16 vCPUs (AMD EPYC).", "Together these used 16 vCPU-minutes."]}}